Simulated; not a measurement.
{"formula": "SbP5", "space_group": "Cm", "property": "dielectric response", "method": {"name": "r²SCAN perturbation theory for the field, and r²SCAN+rVV10 finite displacements for the vibrations, at 0 K", "program": "dft", "known_error": "In our tests against measurements, in r²SCAN, electronic permittivities of main-group and closed-shell compounds were typically 4% too high (65 crystals), and static ones under 20 were 4% off (85, mostly measured at room temperature)."}, "notes": ["In our tests on crystals that have gaps under 1.5 eV and no Pb or Bi, the electronic permittivity was up to 40% off.", "The indices and the reflectance, at normal incidence, hold well below the gap and above the vibrations, and the polarisability is by Clausius and Mossotti's relation. A single permittivity is a mean over directions, and the single index and the reflectance follow from the mean electronic permittivity. The principal indices are listed lowest first, and the birefringence is their spread.", "Tensors have x along a and y in the plane of a and b, and a Born tensor is that of the atom at its site's listed position, with a row for each direction of the field. An element's sites are numbered in the structure's order.", "The listed frequencies are harmonic, at Γ and transverse, with each degenerate set given once. Stability away from Γ wasn't calculated.", "The static permittivity is for a cell that keeps its shape, so it leaves out any part from a piezoelectric strain.", "The values leave out spin–orbit coupling.", "The remaining notes are on the crystal's structure and ground state.", "Without spin–orbit coupling, a narrow gap in r²SCAN+rVV10 of a compound of Sb, Te, Hg or Tl can be too wide as well as too narrow."], "caution": "Some of these results are doubtful; see the notes after them.", "structure": {"cell": {"a": 14.8, "b": 3.424, "c": 6.006, "beta": 113.41}, "sites": [["Sb", "2a", 0, 0, 0], ["P", "2a", 0.0287, 0, 0.5974], ["P", "2a", 0.32, 0, 0.1158], ["P", "2a", 0.3652, 0, 0.8025], ["P", "2a", 0.633, 0, 0.6382], ["P", "2a", 0.7139, 0, 0.0394]], "relaxed_in": "r²SCAN+rVV10", "starting_structure": "a calculated one from the Alexandria database"}, "values": {"static_permittivity": 12.6, "electronic_permittivity": 12.1, "ionic_permittivity": 0.55, "refractive_index": 3.47, "principal_refractive_indices": [3.185, 3.529, 3.687], "birefringence": 0.501, "reflectance_below_the_gap": 0.306, "electronic_polarisability_Å3_per_formula_unit": 26.2, "static_permittivity_tensor": [[14.0, 0, -0.8], [0, 12.9, 0], [-0.8, 0, 10.9]], "electronic_permittivity_tensor": [[13.1, 0, -1.2], [0, 12.5, 0], [-1.2, 0, 10.6]], "born_charges_e": [{"site": "Sb", "mean": 1.23, "tensor": [[1.36, 0, 0.66], [0, 1.63, 0], [0.2, 0, 0.7]]}, {"site": "P1", "mean": -0.18, "tensor": [[-0.08, 0, -0.65], [0, -0.24, 0], [0.35, 0, -0.22]]}, {"site": "P2", "mean": 0.14, "tensor": [[0.18, 0, -0.36], [0, -0.04, 0], [-0.07, 0, 0.29]]}, {"site": "P3", "mean": -0.84, "tensor": [[-0.86, 0, 0.16], [0, -1.37, 0], [-0.24, 0, -0.27]]}, {"site": "P4", "mean": -0.2, "tensor": [[-0.36, 0, 0.02], [0, 0, 0], [-0.41, 0, -0.24]]}, {"site": "P5", "mean": -0.15, "tensor": [[-0.23, 0, 0.18], [0, 0.03, 0], [0.18, 0, -0.26]]}], "infrared_active_frequencies_cm-1": [62, 92, 101, 158, 166, 220, 275, 295, 342, 383, 393, 404, 440, 452, 457], "permittivity_that_each_adds": [0.23, 0.04, 0.05, 0.05, 0.0, 0.01, 0.01, 0.11, 0.04, 0.0, 0.0, 0.0, 0.01, 0.0, 0.0], "other_optical_frequencies_cm-1": [], "highest_polar_longitudinal_frequency_cm-1": 458}, "ground_state": {"method": "r²SCAN+rVV10", "program": "dft", "energy_above_hull_meV_per_atom": 100, "magnetic_order": "none"}, "notes_on_the_results": {"notes": ["Light that passes straight through the layers has indices of 3.529 and 3.606, which differ by 0.078. The least direct gap is only 0.88 eV in r²SCAN+rVV10, whose gaps are usually too narrow, so the electronic permittivity and the figures that grow with it may be too large. In our tests r²SCAN's ε∞ was 7% above measurement in GaAs, but 29% in Cu₂O, whose band edge has d states.", "For a field straight across the layers the static permittivity is 10.9. Of the 0.55 that the ions add to the mean permittivity, 0.23 comes from the vibration at 62 cm⁻¹ (kinetic energy 66% P and 34% Sb), 0.11 from that at 295 cm⁻¹ (84% P and 16% Sb) and 0.05 from that at 101 cm⁻¹ (83% P and 17% Sb). The polar vibrations' mean frequency, weighted by what each adds and taken over inverse squares, is 87 cm⁻¹.", "The lowest optical vibration's kinetic energy is 66% P and 34% Sb, and the highest one's 100% P."]}, "run_times": {"this_property": ["r²SCAN+rVV10 finite-difference Γ-point phonons with their ground state (6 atoms, 200 k-points): 31 s on 16 vCPUs (AMD EPYC).", "r²SCAN DFPT permittivity and Born charges with their ground state (6 atoms, 200 k-points, 720-point k-mesh for the density and further k-points of its own for the field's response): 58 s on 16 vCPUs (AMD EPYC).", "Together these used 24 vCPU-minutes."]}}